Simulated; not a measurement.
{"formula": "RbGaPaBr6", "space_group": "P-31c", "property": "band gap", "method": {"name": "HSE06, without phonons or spin–orbit coupling", "program": "dft", "known_error": "We have no test on such magnets, and in our tests on four magnetic dioxides of actinides HSE06 missed the measured gap by 0.3 eV on average."}, "notes": ["Spin–orbit coupling, which is left out, splits a partly filled f shell, and may change this gap markedly.", "The remaining notes are on the crystal's structure and ground state.", "Few compounds of Pa have been made, so a missing competing phase is likelier than usual.", "A partly filled 5f shell has several states in r²SCAN, and a calculation can end in one that is up to 0.1 eV per atom above the lowest, with another gap and another ranking of the magnetic orders.", "r²SCAN puts the filled 5f levels of protactinium too high and the empty ones too low, so the real gap may be much wider than r²SCAN's, as it was by 1.5 to 2 eV in our tests of three dioxides.", "r²SCAN+rVV10 can choose the wrong magnetic order, or give one to a crystal that really has none."], "caution": "The crystal's structure or ground state is in some doubt; see the notes after the results.", "values": {"band_gap_eV": 3.4, "gap_type": "direct", "valence_top_at": "M", "conduction_bottom_at": "M", "least_direct_gap_eV": 3.4, "band_gap_with_spin_orbit_eV": null}, "structure": {"cell": {"a": 7.765, "c": 13.444}, "sites": [["Rb", "2b", 0, 0, 0], ["Ga", "2c", "1/3", "2/3", 0.25], ["Pa", "2d", "2/3", "1/3", 0.25], ["Br", "12i", 0.0255, 0.3832, 0.6305]], "relaxed_in": "r²SCAN+rVV10", "starting_structure": "a calculated one from the Alexandria database"}, "ground_state": {"method": "r²SCAN+rVV10", "program": "dft", "energy_above_hull_meV_per_atom": 61, "band_gap_eV": 1.28, "band_gap_with_spin_orbit_eV": 1.03, "magnetic_order": "ferromagnetic", "kind_of_order_is_decided_in_this_method": false}, "notes_on_the_results": {"notes": ["Both edges belong to the majority spin.", "The valence bands are as high at Γ, to within 0.01 eV.", "HSE06 with spin–orbit coupling isn't set up here for magnets. The change that the coupling makes in r²SCAN+rVV10 would leave a gap of 3.15 eV, but what it does to this partly filled shell there needn't hold in HSE06.", "The remaining notes are on the crystal's structure and ground state.", "The ground state's moments on protactinium are the spins alone, without the orbital moments that spin–orbit coupling brings. The real moments on protactinium, and their order, may be quite different, or they may vanish.", "The magnetic order is undecided, since the lowest states are too close to rank with confidence. The spins lie 7.8 Å or more apart and hardly couple, so they would be paramagnetic at all but the lowest temperatures."]}, "run_times": {"this_property": ["HSE06 single point with band energies (18 atoms, 12 k-points, bands at 3 k-points, spin-polarised): 6.4 min on 16 vCPUs (Intel Xeon).", "HSE06 single point with band energies (18 atoms, 12 k-points, bands at 3 k-points, spin-polarised): 3.2 min on 32 vCPUs (Intel Xeon).", "PBEsol+U single point, 2 runs (18 atoms, 2×2×2 k-mesh, spin-polarised): 23 to 24 s each on 4 vCPUs (Intel Xeon).", "PBEsol+U search for the lowest filling of the orbitals (18 atoms, 2×2×2 k-mesh, spin-polarised, light settings): 18 s on 4 vCPUs (Intel Xeon).", "Together these used 3.5 vCPU-hours."]}}